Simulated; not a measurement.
{"formula": "Y4Ga12Ge", "space_group": "Im-3m", "property": "Bader charges", "method": {"name": "r²SCAN, with Bader's analysis of the density", "program": "our DFT code", "known_error": "In our tests on over 100 crystals, our DFT code's and VASP's mean charges of an element differed by 0.01 e in the median, and by about 0.3 e at most, in perchlorates, where our DFT code's match a calculation with all the electrons."}, "notes": ["A Bader charge is not an oxidation state: in a salt it's usually smaller, and in an alloy it also counts how the atoms share the space.", "Our own script averages the atoms' charges, and gives any maximum of the density on a bond between two like atoms of a non-metal or metalloid to those atoms.", "Electrons between the atoms, as in an electride, count as an atom's unless the density has a maximum there."], "structure": {"cell": {"a": 8.709}, "sites": [["Y", "8c", 0.25, 0.25, 0.25], ["Ga", "12d", 0.25, 0, 0.5], ["Ga", "12e", 0.3124, 0, 0], ["Ge", "2a", 0, 0, 0]], "relaxed_in": "r²SCAN", "starting_structure": "a calculated one from the Alexandria database"}, "values": {"mean_charges_e": {"Y": 1.58, "Ga": -0.5, "Ge": -0.35}, "mean_basin_volumes_Å3": {"Y": 16.2, "Ga": 20.3, "Ge": 21.8}}, "ground_state": {"method": "r²SCAN", "program": "our DFT code", "energy_above_hull_meV_per_atom": 80, "magnetic_order": "none"}, "run_times": {"this_property": ["Our DFT code, r²SCAN single point with Bader charges (17 atoms, 7×7×7 k-mesh): 45 s on 4 vCPUs (Intel Xeon)."]}}